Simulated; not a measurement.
{"formula": "Bi2Cu2InO4Se2", "space_group": "I4/mmm", "property": "orbital make-up of the electronic states", "method": {"name": "r²SCAN+rVV10, with Löwdin's projections of the states", "program": "our DFT code", "known_error": "In our tests on 61 crystals, our DFT code and VASP agreed within 0.05 eV on a centre and 1 point on a share nine times in ten, but another choice of orbitals often changes a share by 10 to 60% of itself, and typically moves a centre by 0.1 eV, or by 0.3 for an early metal's d and 0.7 for a metal's p."}, "notes": ["Our DFT code projects the states on free atoms' orbitals, made orthogonal by Löwdin's method, and our own script averages over energy, so counts and shares are approximate.", "A shell's centre is the mean energy of the middle 80% of its filled states, over all its element's atoms, and its marks are the means around their 10% and 90% points. Its count includes its share of the bonds, so a formally empty shell has one too.", "What a shell has below the lowest energy that is counted, as in the 2s bands of N, O and F, is left out, so its count can be short.", "Energies are from the Fermi level, and states are counted down to −12 eV, or −17 for Bi 6s and In 5s. A shell may have gaps between its marks, so its centre is a mean and needn't be a level. Weight in a distant band can pull a mark far out, and the centre too.", "Densities of states are of both spins, and are converged to about 5%, except beside narrow peaks and in dips. Those at the Fermi level are averaged over about 0.1 eV, so beside a steep edge they take in its tail.", "The rest of the states lies in shells that aren't named, such as most elements' outer s, or in no orbital, as between the atoms. Most metals' empty p shells aren't projected on, so their neighbours' counts and shares take in part of that weight.", "These states are calculated without spin–orbit coupling, which would split Bi 6p, In 5p and Se 4p.", "The remaining notes are on the crystal's structure and ground state.", "r²SCAN binds monovalent Cu in oxides too weakly against divalent Cu and the metal, by about 0.1 eV for each Cu atom in our test against measurement. So it makes Cu₂O unstable against CuO and Cu, though the real one is stable."], "values": {"filled_shells": {"Bi 6s": {"electrons_per_atom": 1.7, "centre_eV": -9.63, "lower_mark_eV": -11.3, "upper_mark_eV": -2.7}, "Bi 6p": {"electrons_per_atom": 1.5, "centre_eV": -4.65, "lower_mark_eV": -6.2, "upper_mark_eV": -2.3}, "Cu 3d": {"electrons_per_atom": 9.7, "centre_eV": -2.51, "lower_mark_eV": -4.1, "upper_mark_eV": -1.0}, "In 5s": {"electrons_per_atom": 0.6, "centre_eV": -6.35, "lower_mark_eV": -7.8, "upper_mark_eV": -5.2}, "In 5p": {"electrons_per_atom": 0.7, "centre_eV": -4.79, "lower_mark_eV": -6.2, "upper_mark_eV": -3.0}, "O 2p": {"electrons_per_atom": 4.9, "centre_eV": -3.9, "lower_mark_eV": -6.8, "upper_mark_eV": -2.0}, "Se 4p": {"electrons_per_atom": 4.8, "centre_eV": -3.36, "lower_mark_eV": -5.7, "upper_mark_eV": -0.6}}, "states_at_the_fermi_level_per_eV_per_atom": 0.19, "mean_states_per_eV_per_atom_in_ranges_from_the_fermi_level": {"−1.5 to 0 eV": 0.39, "−0.3 to 0 eV": 0.22, "0 to 0.3 eV": 0.26, "0 to 1.5 eV": 0.062}, "shares_at_the_fermi_level_percent": {"Se 4p": 54, "Cu 3d": 35, "O 2p": 4, "Bi 6p": 2, "Bi 6s": 2, "the rest": 3}, "states_at_the_fermi_level_per_eV_per_atom_of_its_element": {"Bi 6s": 0.023, "Bi 6p": 0.024, "Cu 3d": 0.37, "In 5s": 0.0, "In 5p": 0.001, "O 2p": 0.02, "Se 4p": 0.57}}, "structure": {"cell": {"a": 3.802, "c": 24.587}, "sites": [["Bi", "4e", 0, 0, 0.4003], ["Cu", "4d", 0, 0.5, 0.25], ["In", "2a", 0, 0, 0], ["O", "8g", 0, 0.5, 0.0534], ["Se", "4e", 0, 0, 0.1881]], "relaxed_in": "r²SCAN+rVV10", "starting_structure": "a calculated one from the Alexandria database"}, "ground_state": {"method": "r²SCAN+rVV10", "program": "our DFT code", "energy_above_hull_meV_per_atom": 1, "magnetic_order": "none"}, "notes_on_the_results": {"notes": ["Within 1.5 eV of the Fermi level the density of states, per eV and atom and averaged over about 0.1 eV, is highest (0.69) at −0.65 eV. It stays above half of that from −1.23 to −0.43 eV. Unaveraged, it is under 0.002, as in a gap or a very light band, from about +0.38 to +1.23 eV.", "The remaining notes are on the crystal's structure and ground state.", "The ground state's Fermi level lies about 0.3 eV below a gap of about 0.8 eV, with 1 hole between them for every 11 atoms."]}, "run_times": {"this_property": ["Our DFT code, r²SCAN+rVV10 single point with density of states (11 atoms, 10×10×10 k-mesh, 18×18×18 k-mesh for the density of states): 39 s on 16 vCPUs (AMD EPYC)."]}}